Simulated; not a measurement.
{"subject": "A step of wet etching: the Si–N bond of SiF₃–N(SiH₃)₂, attacked in water by NH₂O⁻, with 3 further water molecules", "context": "The cluster is a free molecule that stands for one site of silicon nitride, with no lattice to hold it. The etchant is met in alkalis with hydroxylamine. Clusters and etchants are crossed systematically, so this needn't be a workable etch, and one step's rate isn't a film's etch rate.", "cluster_smiles": "F[Si:1](F)(F)[N:2]([SiH3])[SiH3]", "etchant_smiles": "[O-:3]N", "numbered_atoms": "1 is the centre, 2 leaves it, and 3 or an atom like it attacks. Protons on N, O, S and halogens are free to move, so the names are of the starting forms.", "total_charge": -1, "method": {"search": "A learned potential (OrbMol-v2), with a correction for the solvent that we fitted to DFT, searched at random for the complexes, intermediates and saddles, with protons passing directly or by way of the other molecules. It kept only paths on which the named etchant breaks the named bond, though a water may bind the centre too, and which leave the cluster's other bonds whole. So an attack by another of the molecules, on another bond or on a capping group may be faster. Most of that search ran on a quicker network that we taught to copy the potential, which then refined the lowest. All structures are closed shells, so no path by way of radicals, or of the solid's own electrons and holes, was searched.", "structures_and_vibrations": "B3LYP-D4 in PySCF, in a C-PCM continuum of water with SMD's radii (but at least 2 Å for metals), then converged the lowest candidates, followed each saddle downhill to both its ends by relaxations in short steps, and gave the vibrations, by differences of its forces. Its basis is def2-SVP on H to F, and def2-TZVP on heavier atoms without the main groups' f functions, with diffuse functions on N, chalcogens and halogens. Every structure, vibration and energy here is from DFT or beyond. ", "energies": "Final energies are single points by PySCF, in the def2-TZVPD basis with density fitting, in SMD's continuum of water at 25 °C, with SMD18's radii for Br and I and at least 2 Å for each metal. Elements past Kr have def2's scalar-relativistic core potentials, and there is no other relativity, no spin–orbit coupling and no counterpoise correction. The second continuum is C-PCM, with 1.2 times the van der Waals radii (1.32 Å for H, and at least 2.4 Å for metals) and no surface tensions. The values in a vacuum are on the same structures. There most ions with two or more negative charges don't bind their last electrons, which only the basis holds in. CCSD(T) is a composite estimate of its basis limit in a vacuum, with ωB97M-V's solvation energy added: Hartree–Fock in quadruple zeta, MP2's correlation extrapolated from triple and quadruple zeta (both by PySCF), and Psi4's DLPNO-CCSD(T) less its local MP2 in triple zeta, with its normal cut-offs, but for a tight one on pairs and looser ones on triples. The bases are jun-cc-pV(n+d)Z for H, B to F and Al to Cl, cc-pwCVnZ for the d block, and aug-cc-pwCVnZ less its highest diffuse shell for the heavier p block, with core potentials from Cu on. The d block's outer cores and the heavier p block's d shells are correlated, and other cores are frozen. On 14 small reactions of ours, the local approximation was 0.014 eV (0.6% of their mean size) from canonical CCSD(T) on average, and at most 0.04 eV (3%), and bound every complex a little too weakly.", "charges_and_bond_orders": "Charges, Wiberg's bond orders (both in intrinsic atomic orbitals) and frontier levels are ωB97M-V's in SMD. Atoms are numbered by their lines in that point's own structure, and angles are in degrees.", "free_energies": "A free energy adds to each method's energy the zero-point and thermal terms of a rigid rotor and harmonic oscillator, with Grimme's free-rotor entropy for soft modes, at 1 mol/L. Each state is the lowest arrangement that was found for it, with no symmetry number or entropy of conformers, so values are for one bond. Changes of conformer and of hydrogen bonds, the moves of protons away from an intermediate's centre or within the reactants' and products' complexes, and a metal's uptake of water are all taken to be fast.", "barriers_and_rates": "The barrier is the largest rise in free energy along the path, from the separate reactants, their complex, or any intermediate that is reached before that rise's top. B3LYP-D4, with estimated thermal terms, judges which minima off the path are so reached. But where such a minimum seemed deep enough to raise the barrier, and its way in lay within about 30 kJ/mol of that top, ωB97M-V at 25 °C settles it for all methods. Every method's barrier is along the path that is lowest by ωB97M-V, which needn't be its own lowest. Rates are Eyring's, with no tunnelling or recrossing. The continuum is that of pure water at 25 °C at every temperature, which is a rough stand-in for a hot or concentrated bath, and its own entropy is counted in the energy. Bringing molecules together costs a gas's entropy here, so a barrier from the separate reactants probably grows too fast with temperature, by roughly 15 kJ/mol in 100 K, and these rates give no reliable activation energy."}, "known_errors": "These calculations missed their check against measurements, in every method. On 31 measured rates of molecules in water, ωB97M-V's barriers are 13 kJ/mol (17%) off on average, which is over a hundredfold in rate. It orders 49 of 53 clearly different pairs of molecules' rates rightly, but its differences are about as far off as the measured ones are large. Against 19 etch rates of Si, Ge and their compounds, each taken as one site's barrier, it's 27 kJ/mol (30%) off, and orders only 16 of 21 clear pairs rightly, so it doesn't predict selectivities. Its 22 activation energies are 30 kJ/mol (51%) too low on average. No molecule tested an oxidation, fluoride's attack on Si, or any bond of Si or Ge but Si–O, and nothing tested HfO₂, ZrO₂, a low-k film or any III–V compound but AlN. For Si–N bonds, ωB97M-V's barriers are 38 kJ/mol (40%) too low on average against six etch rates of silicon nitride, and they wrongly make it faster than silica in dilute HF. In our own tests, three new searches in place of the one, with an earlier and less thorough way of following them up, moved 102 barriers by 4 kJ/mol (6%) on average, 13 of them by over 10, and by at most 26. Converging and vibrating the structures again in a triple-zeta basis on every atom moved 21 smaller cases' barriers by 1.2 kJ/mol (1.4%) on average, and by at most 4. The forces leave out the grid's response. Adding it, on a finer grid, moved 34 structures' free energies by 0.3 kJ/mol on average (0.4% of a typical barrier), and by at most 3.", "separate_reactants": {"about": "The zero of every level is the cluster alone at 1 mol/L, and the etchant together with its waters at 1 mol/L, each in the continuum. The etchant's waters are arranged as in a further search, for forms with fewer hydrogen bonds, whose softer vibrations lower the free energy. ", "cluster": {"centre": "Si2", "centre's_charge": 2.08, "centre's_neighbours": [{"atoms": "Si2–N5", "group": "N(Si)(Si), which leaves", "length_ang": 1.675, "bond_order": 0.83, "charge": -1.36, "hydrogen_bonds_accepted": 0}, {"atoms": "Si2–F1", "group": "F", "length_ang": 1.591, "bond_order": 0.66, "charge": -0.56, "hydrogen_bonds_accepted": 0, "angle_from_the_leaving_atom": 114}, {"atoms": "Si2–F3", "group": "F", "length_ang": 1.592, "bond_order": 0.65, "charge": -0.56, "hydrogen_bonds_accepted": 0, "angle_from_the_leaving_atom": 110}, {"atoms": "Si2–F4", "group": "F", "length_ang": 1.592, "bond_order": 0.66, "charge": -0.56, "hydrogen_bonds_accepted": 0, "angle_from_the_leaving_atom": 114}], "highest_filled_eV": -10.519, "lowest_empty_eV": 0.73}, "etchant_with_its_waters": {"molecules": "H₂NO⁻ + 3 H₂O", "highest_filled_eV": -8.154, "imaginary_modes_counted_as_real_per_cm": ["20i"]}}, "mechanism": "associative: the centre takes a new group, and the bond breaks afterwards", "lowest_path_found": [{"point": "held point 1", "what": "No lower saddle was found for this part, in which Si2–N9 forms. In its place this is the structure relaxed with Si2–N9 held apart, from which DFT falls to the bonded side when it's let go.", "force_left_on_that_bond_eV_per_ang": 0.08, "free_energy_at_25_C_kJ_per_mol": {"ωB97M-V": 39.1, "PBE0-D3(BJ)": 39.3, "r²SCAN-D4": 37.8, "LC-ωPBE-D3(BJ)": 41.9, "ωB97M-V in C-PCM": 44.4}, "energy_without_thermal_terms_by_ωB97M-V_kJ_per_mol": -17.1, "centre": "Si2", "centre's_charge": 2.06, "centre's_neighbours": [{"atoms": "Si2–N5", "group": "N(Si)(Si), which leaves", "length_ang": 1.673, "bond_order": 0.85, "charge": -1.35, "hydrogen_bonds_accepted": 0}, {"atoms": "Si2–F1", "group": "F", "length_ang": 1.592, "bond_order": 0.65, "charge": -0.56, "hydrogen_bonds_accepted": 0, "angle_from_the_leaving_atom": 111}, {"atoms": "Si2–F3", "group": "F", "length_ang": 1.595, "bond_order": 0.65, "charge": -0.56, "hydrogen_bonds_accepted": 0, "angle_from_the_leaving_atom": 115}, {"atoms": "Si2–F4", "group": "F", "length_ang": 1.591, "bond_order": 0.66, "charge": -0.56, "hydrogen_bonds_accepted": 0, "angle_from_the_leaving_atom": 113}, {"atoms": "Si2–N9", "group": "NH₂(O)", "length_ang": 4.217, "bond_order": 0, "charge": -0.5, "hydrogen_bonds_accepted": 0, "angle_from_the_leaving_atom": 75}]}, {"point": "intermediate 1", "what": "an adduct", "molecules": "Si₃H₈N₂OF₃⁻ + 3 H₂O", "free_energy_at_25_C_kJ_per_mol": {"ωB97M-V": -21.9, "PBE0-D3(BJ)": -17.4, "r²SCAN-D4": -19.1, "LC-ωPBE-D3(BJ)": -22.7, "ωB97M-V in C-PCM": -16.5}, "energy_without_thermal_terms_by_ωB97M-V_kJ_per_mol": -95.5, "centre": "Si2", "centre's_charge": 1.94, "centre's_neighbours": [{"atoms": "Si2–N5", "group": "N(Si)(Si), which leaves", "length_ang": 1.727, "bond_order": 0.76, "charge": -1.33, "hydrogen_bonds_accepted": 0}, {"atoms": "Si2–F1", "group": "F", "length_ang": 1.634, "bond_order": 0.62, "charge": -0.58, "hydrogen_bonds_accepted": 0, "angle_from_the_leaving_atom": 122}, {"atoms": "Si2–F3", "group": "F", "length_ang": 1.699, "bond_order": 0.5, "charge": -0.62, "hydrogen_bonds_accepted": 0, "angle_from_the_leaving_atom": 94}, {"atoms": "Si2–F4", "group": "F", "length_ang": 1.699, "bond_order": 0.5, "charge": -0.62, "hydrogen_bonds_accepted": 0, "angle_from_the_leaving_atom": 94}, {"atoms": "Si2–N9", "group": "NH₂(O)", "length_ang": 1.871, "bond_order": 0.51, "charge": -0.4, "hydrogen_bonds_accepted": 0, "angle_from_the_leaving_atom": 118}]}, {"point": "saddle 1", "what": "Between the two ends of its descents, Si2–O12 forms and H26 moves from O12 to O8.", "unstable_mode_per_cm": "77i", "that_mode_mostly_changes": ["Si2–O12"], "free_energy_at_25_C_kJ_per_mol": {"ωB97M-V": -8.9, "PBE0-D3(BJ)": -4.5, "r²SCAN-D4": -8.7, "LC-ωPBE-D3(BJ)": -10.9, "ωB97M-V in C-PCM": -3.6}, "energy_without_thermal_terms_by_ωB97M-V_kJ_per_mol": -85.0, "centre": "Si2", "centre's_charge": 1.93, "centre's_neighbours": [{"atoms": "Si2–N5", "group": "N(Si)(Si), which leaves", "length_ang": 1.738, "bond_order": 0.69, "charge": -1.34, "hydrogen_bonds_accepted": 0}, {"atoms": "Si2–F1", "group": "F", "length_ang": 1.66, "bond_order": 0.58, "charge": -0.61, "hydrogen_bonds_accepted": 0, "angle_from_the_leaving_atom": 105}, {"atoms": "Si2–F3", "group": "F", "length_ang": 1.662, "bond_order": 0.56, "charge": -0.6, "hydrogen_bonds_accepted": 0, "angle_from_the_leaving_atom": 104}, {"atoms": "Si2–F4", "group": "F", "length_ang": 1.661, "bond_order": 0.56, "charge": -0.6, "hydrogen_bonds_accepted": 0, "angle_from_the_leaving_atom": 104}, {"atoms": "Si2–N9", "group": "NH₂(O)", "length_ang": 1.939, "bond_order": 0.47, "charge": -0.38, "hydrogen_bonds_accepted": 0, "angle_from_the_leaving_atom": 97}, {"atoms": "Si2–O12", "group": "OH₂", "length_ang": 2.923, "bond_order": 0.07, "charge": -0.83, "hydrogen_bonds_accepted": 0, "angle_from_the_leaving_atom": 176}]}, {"point": "intermediate 2", "what": "an adduct", "molecules": "Si₃H₁₀N₂O₂F₃⁻ + 2 H₂O", "free_energy_at_25_C_kJ_per_mol": {"ωB97M-V": -65.7, "PBE0-D3(BJ)": -56.0, "r²SCAN-D4": -61.8, "LC-ωPBE-D3(BJ)": -65.6, "ωB97M-V in C-PCM": -72.4}, "energy_without_thermal_terms_by_ωB97M-V_kJ_per_mol": -161.0, "centre": "Si2", "centre's_charge": 1.87, "centre's_neighbours": [{"atoms": "Si2–N5", "group": "N(Si)(Si), which leaves", "length_ang": 1.864, "bond_order": 0.57, "charge": -1.3, "hydrogen_bonds_accepted": 1}, {"atoms": "Si2–F1", "group": "F", "length_ang": 1.694, "bond_order": 0.52, "charge": -0.64, "hydrogen_bonds_accepted": 0, "angle_from_the_leaving_atom": 94}, {"atoms": "Si2–F3", "group": "F", "length_ang": 1.717, "bond_order": 0.48, "charge": -0.63, "hydrogen_bonds_accepted": 0, "angle_from_the_leaving_atom": 90}, {"atoms": "Si2–F4", "group": "F", "length_ang": 1.702, "bond_order": 0.48, "charge": -0.63, "hydrogen_bonds_accepted": 0, "angle_from_the_leaving_atom": 90}, {"atoms": "Si2–N9", "group": "NH₂(O)", "length_ang": 2.03, "bond_order": 0.38, "charge": -0.39, "hydrogen_bonds_accepted": 0, "angle_from_the_leaving_atom": 88}, {"atoms": "Si2–O12", "group": "OH", "length_ang": 1.751, "bond_order": 0.57, "charge": -0.89, "hydrogen_bonds_accepted": 1, "angle_from_the_leaving_atom": 172}]}, {"point": "saddle 2", "what": "Between the two ends of its descents, Si2–N9 breaks.", "unstable_mode_per_cm": "105i", "that_mode_mostly_changes": ["Si2–N9"], "free_energy_at_25_C_kJ_per_mol": {"ωB97M-V": -48.4, "PBE0-D3(BJ)": -33.6, "r²SCAN-D4": -38.9, "LC-ωPBE-D3(BJ)": -41.4, "ωB97M-V in C-PCM": -53.3}, "energy_without_thermal_terms_by_ωB97M-V_kJ_per_mol": -138.4, "centre": "Si2", "centre's_charge": 1.93, "centre's_neighbours": [{"atoms": "Si2–N5", "group": "N(Si)(Si), which leaves", "length_ang": 1.77, "bond_order": 0.69, "charge": -1.31, "hydrogen_bonds_accepted": 0}, {"atoms": "Si2–F1", "group": "F", "length_ang": 1.652, "bond_order": 0.57, "charge": -0.62, "hydrogen_bonds_accepted": 0, "angle_from_the_leaving_atom": 107}, {"atoms": "Si2–F3", "group": "F", "length_ang": 1.714, "bond_order": 0.49, "charge": -0.62, "hydrogen_bonds_accepted": 0, "angle_from_the_leaving_atom": 90}, {"atoms": "Si2–F4", "group": "F", "length_ang": 1.696, "bond_order": 0.49, "charge": -0.62, "hydrogen_bonds_accepted": 0, "angle_from_the_leaving_atom": 91}, {"atoms": "Si2–N9", "group": "NH₂(O)", "length_ang": 2.865, "bond_order": 0.08, "charge": -0.44, "hydrogen_bonds_accepted": 0, "angle_from_the_leaving_atom": 78}, {"atoms": "Si2–O12", "group": "OH", "length_ang": 1.718, "bond_order": 0.63, "charge": -0.84, "hydrogen_bonds_accepted": 2, "angle_from_the_leaving_atom": 150}]}, {"point": "intermediate 3", "what": "an adduct", "molecules": "Si₃H₇NOF₃⁻ + H₃NO + 2 H₂O", "free_energy_at_25_C_kJ_per_mol": {"ωB97M-V": -83.0, "PBE0-D3(BJ)": -76.0, "r²SCAN-D4": -78.2, "LC-ωPBE-D3(BJ)": -81.0, "ωB97M-V in C-PCM": -88.8}, "energy_without_thermal_terms_by_ωB97M-V_kJ_per_mol": -169.9, "centre": "Si2", "centre's_charge": 1.94, "centre's_neighbours": [{"atoms": "Si2–N5", "group": "N(Si)(Si), which leaves", "length_ang": 1.754, "bond_order": 0.7, "charge": -1.33, "hydrogen_bonds_accepted": 0}, {"atoms": "Si2–F1", "group": "F", "length_ang": 1.72, "bond_order": 0.47, "charge": -0.64, "hydrogen_bonds_accepted": 0, "angle_from_the_leaving_atom": 91}, {"atoms": "Si2–F3", "group": "F", "length_ang": 1.725, "bond_order": 0.47, "charge": -0.64, "hydrogen_bonds_accepted": 0, "angle_from_the_leaving_atom": 91}, {"atoms": "Si2–F4", "group": "F", "length_ang": 1.651, "bond_order": 0.58, "charge": -0.61, "hydrogen_bonds_accepted": 0, "angle_from_the_leaving_atom": 119}, {"atoms": "Si2–O12", "group": "OH", "length_ang": 1.664, "bond_order": 0.71, "charge": -0.91, "hydrogen_bonds_accepted": 1, "angle_from_the_leaving_atom": 123}], "imaginary_modes_counted_as_real_per_cm": ["19i"]}, {"point": "saddle 3", "what": "Between the two ends of its descents, Si2–O8 forms.", "unstable_mode_per_cm": "99i", "that_mode_mostly_changes": ["Si2–O8"], "free_energy_at_25_C_kJ_per_mol": {"ωB97M-V": -40.3, "PBE0-D3(BJ)": -25.6, "r²SCAN-D4": -36.9, "LC-ωPBE-D3(BJ)": -34.6, "ωB97M-V in C-PCM": -34.1}, "energy_without_thermal_terms_by_ωB97M-V_kJ_per_mol": -123.8, "centre": "Si2", "centre's_charge": 1.91, "centre's_neighbours": [{"atoms": "Si2–N5", "group": "N(Si)(Si), which leaves", "length_ang": 1.776, "bond_order": 0.64, "charge": -1.34, "hydrogen_bonds_accepted": 0}, {"atoms": "Si2–F1", "group": "F", "length_ang": 1.7, "bond_order": 0.5, "charge": -0.62, "hydrogen_bonds_accepted": 1, "angle_from_the_leaving_atom": 95}, {"atoms": "Si2–F3", "group": "F", "length_ang": 1.705, "bond_order": 0.5, "charge": -0.63, "hydrogen_bonds_accepted": 0, "angle_from_the_leaving_atom": 96}, {"atoms": "Si2–F4", "group": "F", "length_ang": 1.694, "bond_order": 0.53, "charge": -0.61, "hydrogen_bonds_accepted": 0, "angle_from_the_leaving_atom": 102}, {"atoms": "Si2–O8", "group": "O(N)", "length_ang": 2.538, "bond_order": 0.15, "charge": -0.61, "hydrogen_bonds_accepted": 2, "angle_from_the_leaving_atom": 176}, {"atoms": "Si2–O12", "group": "OH", "length_ang": 1.698, "bond_order": 0.66, "charge": -0.93, "hydrogen_bonds_accepted": 0, "angle_from_the_leaving_atom": 107}], "other_imaginary_modes_counted_as_real_per_cm": ["29i"]}, {"point": "intermediate 4", "what": "an adduct", "molecules": "Si₃H₁₀N₂O₂F₃⁻ + 2 H₂O", "free_energy_at_25_C_kJ_per_mol": {"ωB97M-V": -57.2, "PBE0-D3(BJ)": -48.5, "r²SCAN-D4": -54.1, "LC-ωPBE-D3(BJ)": -58.1, "ωB97M-V in C-PCM": -62.9}, "energy_without_thermal_terms_by_ωB97M-V_kJ_per_mol": -154.1, "centre": "Si2", "centre's_charge": 1.88, "centre's_neighbours": [{"atoms": "Si2–N5", "group": "N(Si)(Si), which leaves", "length_ang": 1.87, "bond_order": 0.54, "charge": -1.33, "hydrogen_bonds_accepted": 1}, {"atoms": "Si2–F1", "group": "F", "length_ang": 1.715, "bond_order": 0.5, "charge": -0.65, "hydrogen_bonds_accepted": 0, "angle_from_the_leaving_atom": 176}, {"atoms": "Si2–F3", "group": "F", "length_ang": 1.716, "bond_order": 0.49, "charge": -0.66, "hydrogen_bonds_accepted": 0, "angle_from_the_leaving_atom": 94}, {"atoms": "Si2–F4", "group": "F", "length_ang": 1.728, "bond_order": 0.48, "charge": -0.64, "hydrogen_bonds_accepted": 0, "angle_from_the_leaving_atom": 89}, {"atoms": "Si2–O8", "group": "O(N)", "length_ang": 1.852, "bond_order": 0.47, "charge": -0.64, "hydrogen_bonds_accepted": 0, "angle_from_the_leaving_atom": 93}, {"atoms": "Si2–O12", "group": "OH", "length_ang": 1.766, "bond_order": 0.53, "charge": -0.87, "hydrogen_bonds_accepted": 1, "angle_from_the_leaving_atom": 91}]}, {"point": "saddle 4", "what": "Between the two ends of its descents, H20 moves from N9 to N5.", "unstable_mode_per_cm": "1072i", "that_mode_mostly_changes": ["N5–H20", "N9–H20"], "free_energy_at_25_C_kJ_per_mol": {"ωB97M-V": -44.2, "PBE0-D3(BJ)": -39.4, "r²SCAN-D4": -49.4, "LC-ωPBE-D3(BJ)": -47.7, "ωB97M-V in C-PCM": -46.9}, "energy_without_thermal_terms_by_ωB97M-V_kJ_per_mol": -129.0, "centre": "Si2", "centre's_charge": 1.89, "centre's_neighbours": [{"atoms": "Si2–N5", "group": "NH(Si)(Si), which leaves", "length_ang": 1.958, "bond_order": 0.45, "charge": -1.23, "hydrogen_bonds_accepted": 0}, {"atoms": "Si2–F1", "group": "F", "length_ang": 1.694, "bond_order": 0.52, "charge": -0.64, "hydrogen_bonds_accepted": 0, "angle_from_the_leaving_atom": 174}, {"atoms": "Si2–F3", "group": "F", "length_ang": 1.718, "bond_order": 0.49, "charge": -0.63, "hydrogen_bonds_accepted": 0, "angle_from_the_leaving_atom": 88}, {"atoms": "Si2–F4", "group": "F", "length_ang": 1.702, "bond_order": 0.51, "charge": -0.65, "hydrogen_bonds_accepted": 0, "angle_from_the_leaving_atom": 93}, {"atoms": "Si2–O8", "group": "O(N)", "length_ang": 1.832, "bond_order": 0.48, "charge": -0.61, "hydrogen_bonds_accepted": 1, "angle_from_the_leaving_atom": 88}, {"atoms": "Si2–O12", "group": "OH", "length_ang": 1.755, "bond_order": 0.55, "charge": -0.88, "hydrogen_bonds_accepted": 1, "angle_from_the_leaving_atom": 88}], "other_changing_bonds": [{"atoms": "N5–H20", "length_ang": 1.279, "bond_order": 0.43}, {"atoms": "N9–H20", "length_ang": 1.303, "bond_order": 0.41}]}, {"point": "intermediate 5", "what": "an adduct", "molecules": "Si₃H₁₀N₂O₂F₃⁻ + 2 H₂O", "free_energy_at_25_C_kJ_per_mol": {"ωB97M-V": -63.1, "PBE0-D3(BJ)": -46.0, "r²SCAN-D4": -54.9, "LC-ωPBE-D3(BJ)": -60.3, "ωB97M-V in C-PCM": -63.5}, "energy_without_thermal_terms_by_ωB97M-V_kJ_per_mol": -151.7, "centre": "Si2", "centre's_charge": 1.92, "centre's_neighbours": [{"atoms": "Si2–N5", "group": "NH(Si)(Si), which leaves", "length_ang": 2.092, "bond_order": 0.34, "charge": -1.1, "hydrogen_bonds_accepted": 0}, {"atoms": "Si2–F1", "group": "F", "length_ang": 1.705, "bond_order": 0.49, "charge": -0.62, "hydrogen_bonds_accepted": 0, "angle_from_the_leaving_atom": 84}, {"atoms": "Si2–F3", "group": "F", "length_ang": 1.692, "bond_order": 0.51, "charge": -0.64, "hydrogen_bonds_accepted": 0, "angle_from_the_leaving_atom": 86}, {"atoms": "Si2–F4", "group": "F", "length_ang": 1.692, "bond_order": 0.53, "charge": -0.64, "hydrogen_bonds_accepted": 0, "angle_from_the_leaving_atom": 175}, {"atoms": "Si2–O8", "group": "O(N)", "length_ang": 1.787, "bond_order": 0.51, "charge": -0.62, "hydrogen_bonds_accepted": 1, "angle_from_the_leaving_atom": 87}, {"atoms": "Si2–O12", "group": "OH", "length_ang": 1.73, "bond_order": 0.6, "charge": -0.92, "hydrogen_bonds_accepted": 1, "angle_from_the_leaving_atom": 89}]}, {"point": "saddle 5", "what": "Between the two ends of its descents, Si2–N5 breaks.", "unstable_mode_per_cm": "99i", "that_mode_mostly_changes": ["Si2–N5"], "free_energy_at_25_C_kJ_per_mol": {"ωB97M-V": -63.4, "PBE0-D3(BJ)": -46.3, "r²SCAN-D4": -56.1, "LC-ωPBE-D3(BJ)": -57.6, "ωB97M-V in C-PCM": -63.9}, "energy_without_thermal_terms_by_ωB97M-V_kJ_per_mol": -148.8, "note": "By ωB97M-V, with the thermal terms, it lies under a neighbouring minimum, and so is no barrier from that side.", "centre": "Si2", "centre's_charge": 1.94, "centre's_neighbours": [{"atoms": "Si2–N5", "group": "NH(Si)(Si), which leaves", "length_ang": 2.439, "bond_order": 0.18, "charge": -1.13, "hydrogen_bonds_accepted": 0}, {"atoms": "Si2–F1", "group": "F", "length_ang": 1.682, "bond_order": 0.52, "charge": -0.61, "hydrogen_bonds_accepted": 0, "angle_from_the_leaving_atom": 80}, {"atoms": "Si2–F3", "group": "F", "length_ang": 1.68, "bond_order": 0.53, "charge": -0.63, "hydrogen_bonds_accepted": 0, "angle_from_the_leaving_atom": 81}, {"atoms": "Si2–F4", "group": "F", "length_ang": 1.668, "bond_order": 0.55, "charge": -0.63, "hydrogen_bonds_accepted": 0, "angle_from_the_leaving_atom": 175}, {"atoms": "Si2–O8", "group": "O(N)", "length_ang": 1.763, "bond_order": 0.55, "charge": -0.62, "hydrogen_bonds_accepted": 1, "angle_from_the_leaving_atom": 86}, {"atoms": "Si2–O12", "group": "OH", "length_ang": 1.709, "bond_order": 0.63, "charge": -0.91, "hydrogen_bonds_accepted": 1, "angle_from_the_leaving_atom": 86}]}, {"point": "the products' complex", "molecules": "SiH₃NO₂F₃⁻ + Si₂H₇N + 2 H₂O", "free_energy_at_25_C_kJ_per_mol": {"ωB97M-V": -89.0, "PBE0-D3(BJ)": -80.6, "r²SCAN-D4": -88.0, "LC-ωPBE-D3(BJ)": -83.4, "ωB97M-V in C-PCM": -91.9}, "energy_without_thermal_terms_by_ωB97M-V_kJ_per_mol": -176.6, "centre": "Si2", "centre's_charge": 1.99, "centre's_neighbours": [{"atoms": "Si2–N5", "group": "NH(Si)(Si), which leaves", "length_ang": 3.909, "bond_order": 0, "charge": -1.18, "hydrogen_bonds_accepted": 1}, {"atoms": "Si2–F1", "group": "F", "length_ang": 1.699, "bond_order": 0.5, "charge": -0.64, "hydrogen_bonds_accepted": 0}, {"atoms": "Si2–F3", "group": "F", "length_ang": 1.692, "bond_order": 0.51, "charge": -0.64, "hydrogen_bonds_accepted": 0}, {"atoms": "Si2–F4", "group": "F", "length_ang": 1.642, "bond_order": 0.59, "charge": -0.6, "hydrogen_bonds_accepted": 0}, {"atoms": "Si2–O8", "group": "O(N)", "length_ang": 1.69, "bond_order": 0.66, "charge": -0.64, "hydrogen_bonds_accepted": 1}, {"atoms": "Si2–O12", "group": "OH", "length_ang": 1.672, "bond_order": 0.69, "charge": -0.89, "hydrogen_bonds_accepted": 1}]}], "barrier": {"at_25_C_kJ_per_mol": {"ωB97M-V": 42.8, "PBE0-D3(BJ)": 50.4, "r²SCAN-D4": 41.4, "LC-ωPBE-D3(BJ)": 46.3, "ωB97M-V in C-PCM": 54.7}, "range_over_the_methods_kJ_per_mol": 13.3, "that_range_as_percent_of_ωB97M-V's_barrier": 31, "by_ωB97M-V_it_runs": "from intermediate 3 to saddle 3", "its_parts_by_ωB97M-V_kJ_per_mol": {"energy_in_a_vacuum": 130.2, "the_continuum": -84.0, "zero_point_energy": -2.2, "thermal_enthalpy": 0.5, "minus_T_times_entropy": -1.7}, "the_same_rise_by_the_structures'_B3LYP-D4_kJ_per_mol": 49.9}, "rates": [{"celsius": 25, "barrier_by_ωB97M-V_kJ_per_mol": 42.8, "log10_of_the_rate_per_second_with_1_mol_per_L_of_etchant": {"ωB97M-V": 5.3, "PBE0-D3(BJ)": 4.0, "r²SCAN-D4": 5.5, "LC-ωPBE-D3(BJ)": 4.7, "ωB97M-V in C-PCM": 3.2}}, {"celsius": 80, "barrier_by_ωB97M-V_kJ_per_mol": 49.0, "log10_of_the_rate_per_second_with_1_mol_per_L_of_etchant": {"ωB97M-V": 5.6, "PBE0-D3(BJ)": 5.4, "r²SCAN-D4": 5.8, "LC-ωPBE-D3(BJ)": 5.2, "ωB97M-V in C-PCM": 4.8}}], "no_reactants'_complex": "By ωB97M-V at 25 °C, the lowest that was found lies above both the separate reactants and a saddle or held point that leads on from it, so it's left out, and the path starts from the separate reactants.", "net_reaction": {"about": "That bond's reaction with the neutral reagent, between separate molecules in the continuum with no explicit water, each at 1 mol/L but for water, which is pure. Against eight measured equilibria, ωB97M-V's net reactions are 28 kJ/mol (109%) too favourable for the four in which HF replaces a borate's OH, and 6 (47%) off on average for the rest.", "smiles": "F[Si](F)(F)N([SiH3])[SiH3] + NO >> NO[Si](F)(F)F + [SiH3]N[SiH3]", "free_energy_at_25_C_kJ_per_mol": {"ωB97M-V": -20.2, "PBE0-D3(BJ)": -16.4, "r²SCAN-D4": -24.9, "LC-ωPBE-D3(BJ)": -12.8, "CCSD(T)": -22.2, "ωB97M-V in C-PCM": -21.6}, "energy_without_thermal_terms_by_ωB97M-V_kJ_per_mol": -13.1}, "other_saddles_or_held_points": {"about": "These are the structures' own B3LYP-D4 energies, with no thermal terms, above the separate reactants. None is on the paths above.", "list": [{"between": ["intermediate 4", "an adduct"], "is_a_saddle": true, "energy_kJ_per_mol": -117.1, "changing_bonds_ang": ["N–H 1.34", "O–H 1.15"]}, {"between": ["intermediate 3", "an adduct"], "is_a_saddle": true, "energy_kJ_per_mol": -117.1, "changing_bonds_ang": ["Si–O 2.42"]}, {"between": ["an adduct", "an adduct"], "is_a_saddle": true, "energy_kJ_per_mol": -81.0, "changing_bonds_ang": ["O–H 1.41", "O–H 1.07", "O–H 1.21", "O–H 1.21", "O–H 1.07", "O–H 1.41"]}, {"between": ["intermediate 3", "an adduct"], "is_a_saddle": true, "energy_kJ_per_mol": -79.8, "changing_bonds_ang": ["Si–O 1.84", "O–H 1.38", "O–H 1.07", "O–H 1.19", "O–H 1.08", "O–H 1.23", "O–H 1.41"]}]}, "starts_in_the_search": 8479, "series": ["Si–N(SiH₃)₂, with NH₂ or F on the centre, in which what changes is the number of F groups on the centre", "SiF₃ bound to N, in which what changes is the group that leaves", "SiF₃ bound to SiH₃ through a bridge, in which what changes is the bridge", "SiF₃–N(SiH₃)₂ with each etchant"], "structures_ang": {"the separate cluster": ["F -1.927 -1.935 0.408", "Si -1.650 -0.385 0.175", "F -2.467 0.034 -1.125", "F -2.358 0.335 1.406", "N -0.030 0.000 -0.006", "Si 1.137 -0.373 1.275", "Si 0.601 0.782 -1.466", "H 1.771 0.876 1.752", "H 2.174 -1.291 0.753", "H 0.373 -1.018 2.368", "H 2.046 0.982 -1.212", "H 0.401 -0.089 -2.646", "H -0.073 2.082 -1.682"], "held point 1": ["F 1.499 -1.006 -3.534", "Si 0.825 -0.616 -2.145", "F 2.045 -0.141 -1.234", "F 0.311 -1.968 -1.482", "N -0.385 0.520 -2.350", "Si -1.861 0.617 -1.368", "Si -0.263 1.743 -3.634", "O 0.338 -0.507 2.523", "N -0.183 0.598 1.766", "O -0.211 -0.220 5.024", "O -0.639 -2.654 1.421", "O 2.775 -0.831 1.688", "H -1.985 -0.613 -0.563", "H -1.832 1.824 -0.515", "H -2.995 0.735 -2.317", "H 1.169 2.030 -3.872", "H -0.975 2.946 -3.146", "H -0.899 1.253 -4.877", "H 0.026 -0.329 4.033", "H -1.203 0.570 1.871", "H -0.435 -2.570 0.479", "H 0.481 0.351 5.385", "H -0.254 -1.812 1.842", "H 0.101 1.452 2.260", "H 2.733 -0.671 0.734", "H 1.817 -0.700 2.010"], "intermediate 1": ["F 1.050 -1.656 -1.128", "Si 0.128 -0.356 -0.765", "F 1.521 0.615 -0.808", "F -1.189 -1.394 -0.494", "N -0.695 0.561 -1.975", "Si -2.332 0.117 -2.421", "Si 0.121 1.921 -2.725", "O 0.693 -0.724 1.837", "N -0.053 0.164 1.023", "O 0.460 0.085 4.370", "O -0.745 -2.988 2.056", "O 3.281 -0.027 1.601", "H -2.415 -1.254 -2.978", "H -3.276 0.238 -1.285", "H -2.777 1.059 -3.477", "H 1.361 1.517 -3.429", "H 0.442 2.991 -1.750", "H -0.803 2.494 -3.733", "H 0.561 -0.212 3.421", "H -1.036 0.150 1.329", "H -1.221 -2.986 1.212", "H 1.203 0.688 4.518", "H -0.190 -2.162 2.003", "H 0.284 1.124 1.182", "H 3.297 0.346 0.707", "H 2.331 -0.309 1.710"], "saddle 1": ["F 1.708 -0.811 -1.786", "Si 0.533 -0.248 -0.757", "F 1.603 0.887 -0.184", "F -0.140 -1.765 -0.716", "N -0.546 0.663 -1.769", "Si -1.876 -0.162 -2.540", "Si -0.211 2.351 -2.057", "O 0.149 -0.551 2.075", "N -0.406 0.036 0.916", "O 1.462 1.381 3.361", "O -1.269 -2.748 2.584", "O 2.241 -1.741 1.087", "H -1.407 -1.257 -3.425", "H -2.799 -0.748 -1.536", "H -2.628 0.817 -3.359", "H 1.124 2.549 -2.675", "H -0.250 3.131 -0.794", "H -1.241 2.888 -2.976", "H 0.979 0.646 2.885", "H -1.371 -0.306 0.815", "H -1.062 -3.351 1.855", "H 2.147 1.665 2.738", "H -0.723 -1.932 2.397", "H -0.492 1.048 1.080", "H 2.987 -1.132 1.189", "H 1.485 -1.311 1.591"], "intermediate 2": ["F 1.557 -0.231 -1.950", "Si 0.848 0.052 -0.438", "F 1.864 1.403 -0.140", "F -0.215 -1.269 -0.594", "N -0.459 1.192 -1.120", "Si -1.832 0.449 -1.882", "Si 0.040 2.797 -1.559", "O -1.020 1.258 1.497", "N 0.070 0.358 1.411", "O 1.355 -3.248 1.688", "O -0.967 -2.140 2.624", "O 1.965 -1.001 0.405", "H -2.659 1.514 -2.513", "H -1.487 -0.509 -2.965", "H -2.715 -0.245 -0.911", "H 1.223 2.844 -2.458", "H 0.321 3.651 -0.377", "H -1.073 3.455 -2.297", "H 2.798 -0.570 0.636", "H 0.806 0.725 2.022", "H -1.709 -2.428 2.072", "H 1.246 -3.943 1.022", "H -0.187 -2.649 2.290", "H -0.255 -0.535 1.822", "H 1.614 -2.430 1.174", "H -1.127 1.501 0.538"], "saddle 2": ["F 1.600 -0.763 -2.155", "Si 0.884 -0.041 -0.854", "F 2.058 1.204 -0.758", "F -0.328 -1.219 -0.706", "N -0.289 1.117 -1.498", "Si -1.890 0.564 -1.876", "Si 0.163 2.786 -1.651", "O 0.136 0.049 2.540", "N -0.385 0.916 1.531", "O 1.162 -3.388 1.216", "O -1.104 -2.532 2.673", "O 1.650 -0.795 0.486", "H -1.906 -0.578 -2.826", "H -2.696 0.189 -0.685", "H -2.618 1.677 -2.542", "H 1.259 3.027 -2.625", "H 0.536 3.425 -0.363", "H -1.020 3.533 -2.159", "H 1.371 -2.479 0.886", "H -1.387 0.716 1.471", "H -0.366 -2.937 2.166", "H 0.956 -3.900 0.419", "H -0.846 -1.588 2.711", "H -0.296 1.867 1.897", "H 2.525 -0.424 0.674", "H 0.831 -0.426 2.029"], "intermediate 3": ["F 1.529 1.986 0.954", "Si 1.614 0.368 0.375", "F 1.793 -1.250 -0.195", "F 3.250 0.424 0.586", "N 0.928 0.855 -1.164", "Si 0.380 2.497 -1.363", "Si 0.813 -0.319 -2.447", "O -1.414 -2.919 0.852", "N -0.290 -2.688 1.701", "O -1.607 1.230 2.035", "O -2.487 -0.533 0.126", "O 0.693 -0.126 1.670", "H -0.654 2.895 -0.375", "H -0.255 2.601 -2.704", "H 1.476 3.500 -1.335", "H -0.115 -1.438 -2.145", "H 0.260 0.376 -3.641", "H 2.125 -0.878 -2.857", "H 0.445 -3.314 1.360", "H -0.552 -3.038 2.628", "H -1.503 2.113 1.649", "H -0.705 0.817 1.970", "H -1.743 -2.021 0.591", "H -2.231 0.159 0.787", "H -2.121 -0.220 -0.715", "H 0.371 -1.078 1.660"], "saddle 3": ["F -0.583 -1.216 -1.118", "Si -0.320 0.147 -0.136", "F 0.164 1.313 1.010", "F -0.912 -0.770 1.159", "N -1.780 1.014 -0.657", "Si -1.979 2.664 -0.179", "Si -2.943 0.187 -1.634", "O 1.696 -1.095 0.777", "N 1.448 -1.627 2.033", "O 3.490 0.866 0.987", "O 1.653 -3.019 -1.078", "O 0.934 0.607 -1.184", "H -3.141 3.237 -0.910", "H -2.256 2.839 1.272", "H -0.798 3.501 -0.515", "H -2.452 -0.138 -3.000", "H -3.420 -1.078 -1.016", "H -4.133 1.063 -1.802", "H 1.976 -1.131 2.768", "H 0.438 -1.538 2.242", "H 2.829 0.124 0.884", "H 4.326 0.497 0.666", "H 0.807 -2.778 -1.487", "H 1.736 -2.320 -0.371", "H 1.705 -2.625 2.087", "H 1.514 1.276 -0.797"], "intermediate 4": ["F 0.209 -2.850 1.169", "Si -0.317 -1.627 0.089", "F -0.365 -2.783 -1.178", "F -1.951 -2.002 0.508", "N -0.964 -0.242 -0.988", "Si -2.640 -0.270 -1.413", "Si 0.204 0.602 -1.948", "O -0.185 -0.538 1.582", "N -0.768 0.722 1.533", "O 1.467 2.290 2.067", "O 3.017 0.290 1.092", "O 1.348 -1.199 -0.317", "H -3.528 0.104 -0.279", "H -3.124 -1.562 -1.965", "H -2.889 0.747 -2.475", "H 1.134 1.437 -1.146", "H -0.534 1.568 -2.816", "H 0.998 -0.234 -2.887", "H -0.049 1.438 1.808", "H -1.074 0.882 0.546", "H 1.675 2.386 3.008", "H 2.090 1.591 1.732", "H 2.389 -0.282 0.558", "H 3.673 0.609 0.455", "H 1.765 -1.849 -0.897", "H -1.582 0.773 2.160"], "saddle 4": ["F 0.574 -2.357 1.219", "Si -0.084 -1.294 0.076", "F -1.658 -1.881 0.437", "F 0.039 -2.448 -1.168", "N -0.927 0.024 -1.101", "Si -2.638 -0.236 -1.434", "Si 0.129 0.614 -2.386", "O -0.234 -0.087 1.447", "N -0.543 1.222 1.045", "O 1.551 0.126 3.453", "O 2.734 1.311 1.104", "O 1.473 -0.605 -0.351", "H -3.070 0.760 -2.450", "H -3.443 0.013 -0.217", "H -2.924 -1.577 -1.992", "H -0.747 1.211 -3.432", "H 0.920 -0.438 -3.057", "H 1.003 1.701 -1.890", "H 0.291 1.814 1.150", "H -0.857 0.908 -0.180", "H 1.982 -0.725 3.619", "H 0.875 -0.061 2.751", "H 2.493 1.024 2.007", "H 2.312 0.616 0.537", "H 2.042 -1.222 -0.829", "H -1.293 1.587 1.640"], "intermediate 5": ["F 1.680 1.214 -0.677", "Si 0.307 1.343 0.325", "F -0.334 2.529 -0.697", "F 1.078 2.476 1.315", "N -0.519 -0.047 -1.004", "Si -0.579 -1.694 -0.296", "Si 0.190 0.031 -2.649", "O 0.964 -0.058 1.219", "N 0.549 -0.193 2.579", "O 3.356 -1.207 0.817", "O -3.360 0.744 -0.170", "O -1.168 1.322 1.228", "H 0.758 -2.314 -0.334", "H -1.464 -2.485 -1.194", "H -1.195 -1.689 1.041", "H -0.757 -0.666 -3.557", "H 1.465 -0.712 -2.652", "H 0.344 1.420 -3.111", "H 0.517 -1.202 2.751", "H 1.322 0.166 3.149", "H -2.615 1.023 0.430", "H 3.198 -1.877 0.137", "H -1.503 0.262 -1.075", "H -3.706 1.569 -0.541", "H -1.004 0.800 2.041", "H 2.476 -0.756 0.925"], "saddle 5": ["F 1.782 1.276 -0.521", "Si 0.433 1.499 0.458", "F -0.168 2.601 -0.658", "F 1.153 2.638 1.442", "N -0.494 -0.082 -1.152", "Si -0.766 -1.650 -0.399", "Si 0.419 -0.022 -2.660", "O 1.005 0.078 1.330", "N 0.412 -0.187 2.603", "O 3.159 -1.442 0.795", "O -3.236 1.231 -0.419", "O -1.104 1.447 1.203", "H -1.412 -1.496 0.919", "H 0.527 -2.360 -0.291", "H -1.668 -2.472 -1.251", "H -0.336 -0.735 -3.728", "H 1.699 -0.734 -2.470", "H 0.622 1.370 -3.107", "H 0.363 -1.207 2.671", "H 1.099 0.111 3.303", "H -2.511 1.323 0.254", "H 2.860 -2.056 0.109", "H -1.400 0.395 -1.263", "H -3.772 0.487 -0.108", "H -1.038 0.849 1.978", "H 2.371 -0.861 0.961"], "the products' complex": ["F 1.165 -0.755 2.044", "Si 1.100 -1.989 0.878", "F 1.077 -3.204 -0.300", "F 2.344 -2.753 1.630", "N -0.060 1.696 0.285", "Si 0.512 3.094 -0.561", "Si -1.080 1.637 1.684", "O 1.467 -0.793 -0.258", "N 1.379 -0.989 -1.675", "O -1.178 0.009 -1.973", "O -2.410 -2.162 -0.724", "O -0.459 -2.403 1.315", "H -0.578 4.100 -0.593", "H 0.889 2.710 -1.944", "H 1.703 3.727 0.069", "H -1.783 0.333 1.745", "H -0.355 1.831 2.969", "H -2.074 2.733 1.558", "H 1.595 -1.974 -1.858", "H 2.163 -0.445 -2.048", "H -0.258 -0.383 -2.007", "H -1.094 0.673 -1.261", "H -2.033 -1.383 -1.195", "H -1.767 -2.322 -0.003", "H -0.821 -1.860 2.032", "H 0.556 0.873 0.191"]}, "run_times": ["search by a learned potential (OrbMol-v2) plus a model of solvation (26 atoms): 884 s on 32 vCPUs (AMD EPYC).", "convergence of saddles, with the descents to their ends, by B3LYP-D4 in C-PCM water, in PySCF, 10 runs (26 atoms): 397 to 874 s each on 8 vCPUs (Intel Xeon).", "relaxation of the lowest candidates by B3LYP-D4 in C-PCM water, in PySCF, 8 runs (26 atoms): 211 to 1,153 s each on 8 vCPUs (AMD EPYC, Intel Xeon).", "vibrations by B3LYP-D4 in C-PCM water, in PySCF, 14 runs (13 to 26 atoms): 154 to 1,191 s each on 16 vCPUs (AMD EPYC, Intel Xeon).", "def2-TZVPD single points in PySCF, in four functionals in SMD water, and in ωB97M-V also in C-PCM and a vacuum, 20 runs (5 to 26 atoms): 28 to 1,522 s each on 4 vCPUs (AMD EPYC, Intel Xeon).", "search by a learned potential (OrbMol-v2) plus a model of solvation, 2 runs (13 atoms): 105 to 217 s each on 16 vCPUs (AMD EPYC).", "relaxation of the lowest candidates by B3LYP-D4 in C-PCM water, in PySCF, 5 runs (5 to 13 atoms): 22 to 225 s each on 4 vCPUs (AMD EPYC).", "vibrations by B3LYP-D4 in C-PCM water, in PySCF, 4 runs (5 to 13 atoms): 15 to 181 s each on 4 vCPUs (AMD EPYC).", "search by a learned potential (OrbMol-v2) plus a model of solvation, 3 runs (5 to 10 atoms): 72 to 191 s each on 4 vCPUs (AMD EPYC)."]}